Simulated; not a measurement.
{"series": "Guests as interstitials at the coincidence interface of C54 TiSi2(001) with bcc Ta(110)", "what_changes": "the guest", "about": "These values are gathered from the members' own records, and the series may have further members that aren't given here. A pair of members is compared in the methods that have both. The methods disagree on it if two put it in opposite orders, each by more than any stated margin, and it's otherwise too close to tell if one is within that margin. Signs are counted likewise. A percentage is null where the mean size is within the margin. Agreement between methods doesn't show that they're right.", "quantities": [{"quantity": "segregation energy, in eV: the guest's lowest form at the interface less its lowest in the bulk, so negative where it's bound", "methods_and_checks": ["r²SCAN relaxations, from a learned potential's search, with the other methods as single points on those structures, scaled to their own lattices. They're at 0 K, with one guest in a small periodic cell. A guest is kept to its named sort of site, in the bulk too, though it may prefer another. In our tests on 6 cases at interfaces, twice the area moved the lowest segregation energy by 0.04 eV on average (8% of the mean size, and at most 0.11 eV), and the change in the work of separation by 0.07 eV on average (8% of the mean size, and at most 0.18 eV). Harder searches on other potentials found a form over 0.05 eV lower, in the bulk or at the interface, in none of 20 random cases, and on the faces in 4 of 20. None of those tests had a compound wire or SiO2. An added guest in a conducting compound has many forms. Too few measurements could be compared to pass or fail our segregation energies at interfaces. Against the only one, a loosely measured enthalpy at Al's interface with Al₂O₃, r²SCAN bound the guest too weakly, by 57% of the measured size."], "members": [{"member": "H as an interstitial", "note": "In its lowest form at the interface the guest has slipped into or just under the first layer of the Ta, and deeper places there may be lower still.", "r²SCAN": -0.99, "PBEsol": -0.86, "RPBE": -0.89}, {"member": "B as an interstitial", "r²SCAN": -1.01, "PBEsol": -1.13, "RPBE": -1.04}, {"member": "C as an interstitial", "r²SCAN": -3.2, "PBEsol": -3.04, "RPBE": -3.13}, {"member": "N as an interstitial", "r²SCAN": -3.31, "PBEsol": -3.26, "RPBE": -3.1}, {"member": "O as an interstitial", "r²SCAN": -2.97, "PBEsol": -2.89, "RPBE": -2.73}, {"member": "F as an interstitial", "note": "A form that counts at the interface moves three or more of the host's atoms by over 0.6 Å in this narrow cell, so its energy may depend on the coverage. ", "r²SCAN": -1.92, "PBEsol": -1.87, "RPBE": -1.88}], "agreement": {"margin": 0.05, "all methods": {"on_each_member's_sign": {"agree": 6, "disagree": 0}, "on_each_pair's_order": {"agree": 13, "disagree": 0, "too_close_to_tell": 2}}, "PBEsol against r²SCAN": {"on_each_member's_sign": {"agree": 6, "disagree": 0}, "on_each_pair's_order": {"agree": 14, "disagree": 0, "too_close_to_tell": 1}, "mean_difference": 0.0583, "mean_absolute_difference_as_percent_of_the_mean_size": 4.4, "mean_absolute_difference_in_changes_between_members_as_percent_of_their_mean_size": 8.7}, "RPBE against r²SCAN": {"on_each_member's_sign": {"agree": 6, "disagree": 0}, "on_each_pair's_order": {"agree": 13, "disagree": 0, "too_close_to_tell": 2}, "mean_difference": 0.105, "mean_absolute_difference_as_percent_of_the_mean_size": 5.1, "mean_absolute_difference_in_changes_between_members_as_percent_of_their_mean_size": 9.8}}}, {"quantity": "change in the ideal work of separation, in eV for each guest, when the interface is parted into two free faces, with the guest on the face of the wire", "methods_and_checks": ["r²SCAN relaxations, from a learned potential's search, with the other methods as single points on those structures, scaled to their own lattices. They're at 0 K, with one guest in a small periodic cell. A guest is kept to its named sort of site, in the bulk too, though it may prefer another. In our tests on 6 cases at interfaces, twice the area moved the lowest segregation energy by 0.04 eV on average (8% of the mean size, and at most 0.11 eV), and the change in the work of separation by 0.07 eV on average (8% of the mean size, and at most 0.18 eV). Harder searches on other potentials found a form over 0.05 eV lower, in the bulk or at the interface, in none of 20 random cases, and on the faces in 4 of 20. None of those tests had a compound wire or SiO2. An added guest in a conducting compound has many forms. This sort missed its lab check, of the sign of a guest's effect on adhesion. With the guest in the lowest form that counted on either face, r²SCAN (in some cases r²SCAN+rVV10) had the right sign in 12 of 13 cases where it lowers a measured adhesion, and in 6 of 11 where it raises one (3 of 11 before we found values on oxides' faces unsound, and stopped counting them). With the guest kept on the wire's face those were 9 of 13 and 9 of 11. Most of the measurements are loose, and a bare face can be far more reactive than a real one."], "members": [{"member": "H as an interstitial", "note": "In its lowest form at the interface the guest has slipped into or just under the first layer of the Ta, and deeper places there may be lower still. The clean TiSi2 parts more easily within itself, so this isn't where the joint would break, and its own atoms may also gain by staying on the other face.", "r²SCAN": 0.19, "PBEsol": 0.11, "RPBE": 0.08}, {"member": "B as an interstitial", "note": "The clean TiSi2 parts more easily within itself, so this isn't where the joint would break, and its own atoms may also gain by staying on the other face.", "r²SCAN": 0.24, "PBEsol": 0.52, "RPBE": 0.3}, {"member": "C as an interstitial", "note": "In a form that counts on the faces, the pushed Si atom lies 4.3 Å from the guest. So they're nearly two separate defects, which may gain more by parting further than was allowed. The clean TiSi2 parts more easily within itself, so this isn't where the joint would break, and its own atoms may also gain by staying on the other face.", "r²SCAN": 0.82, "PBEsol": 1.13, "RPBE": 0.84}, {"member": "N as an interstitial", "note": "The clean TiSi2 parts more easily within itself, so this isn't where the joint would break, and its own atoms may also gain by staying on the other face.", "r²SCAN": 0.77, "PBEsol": 0.68, "RPBE": 0.62}, {"member": "O as an interstitial", "note": "The clean TiSi2 parts more easily within itself, so this isn't where the joint would break, and its own atoms may also gain by staying on the other face.", "r²SCAN": -0.47, "PBEsol": -0.45, "RPBE": -0.59}], "agreement": {"margin": 0.05, "all methods": {"on_each_member's_sign": {"agree": 5, "disagree": 0}, "on_each_pair's_order": {"agree": 8, "disagree": 0, "too_close_to_tell": 2}}, "PBEsol against r²SCAN": {"on_each_member's_sign": {"agree": 5, "disagree": 0}, "on_each_pair's_order": {"agree": 8, "disagree": 0, "too_close_to_tell": 2}, "mean_difference": 0.088, "mean_absolute_difference_as_percent_of_the_mean_size": 31.3, "mean_absolute_difference_in_changes_between_members_as_percent_of_their_mean_size": 36.7}, "RPBE against r²SCAN": {"on_each_member's_sign": {"agree": 5, "disagree": 0}, "on_each_pair's_order": {"agree": 8, "disagree": 0, "too_close_to_tell": 2}, "mean_difference": -0.06, "mean_absolute_difference_as_percent_of_the_mean_size": 18.5, "mean_absolute_difference_in_changes_between_members_as_percent_of_their_mean_size": 17.7}}}, {"quantity": "change in the ideal work of separation, in eV for each guest, when the interface is parted into two free faces, with the guest on the face of the other material", "methods_and_checks": ["r²SCAN relaxations, from a learned potential's search, with the other methods as single points on those structures, scaled to their own lattices. They're at 0 K, with one guest in a small periodic cell. A guest is kept to its named sort of site, in the bulk too, though it may prefer another. In our tests on 6 cases at interfaces, twice the area moved the lowest segregation energy by 0.04 eV on average (8% of the mean size, and at most 0.11 eV), and the change in the work of separation by 0.07 eV on average (8% of the mean size, and at most 0.18 eV). Harder searches on other potentials found a form over 0.05 eV lower, in the bulk or at the interface, in none of 20 random cases, and on the faces in 4 of 20. None of those tests had a compound wire or SiO2. An added guest in a conducting compound has many forms. This sort missed its lab check, of the sign of a guest's effect on adhesion. With the guest in the lowest form that counted on either face, r²SCAN (in some cases r²SCAN+rVV10) had the right sign in 12 of 13 cases where it lowers a measured adhesion, and in 6 of 11 where it raises one (3 of 11 before we found values on oxides' faces unsound, and stopped counting them). With the guest kept on the wire's face those were 9 of 13 and 9 of 11. Most of the measurements are loose, and a bare face can be far more reactive than a real one."], "members": [{"member": "H as an interstitial", "note": "In its lowest form at the interface the guest has slipped into or just under the first layer of the Ta, and deeper places there may be lower still. The clean TiSi2 parts more easily within itself, so this isn't where the joint would break, and its own atoms may also gain by staying on the other face.", "r²SCAN": -0.67, "PBEsol": -0.6, "RPBE": -0.65}, {"member": "B as an interstitial", "note": "The clean TiSi2 parts more easily within itself, so this isn't where the joint would break, and its own atoms may also gain by staying on the other face.", "r²SCAN": -0.07, "PBEsol": 0.24, "RPBE": -0.03}, {"member": "C as an interstitial", "note": "In a form that counts on the faces, the pushed Si atom lies 4.3 Å from the guest. So they're nearly two separate defects, which may gain more by parting further than was allowed. The clean TiSi2 parts more easily within itself, so this isn't where the joint would break, and its own atoms may also gain by staying on the other face.", "r²SCAN": -0.3, "PBEsol": -0.16, "RPBE": -0.24}, {"member": "N as an interstitial", "note": "The clean TiSi2 parts more easily within itself, so this isn't where the joint would break, and its own atoms may also gain by staying on the other face.", "r²SCAN": -0.61, "PBEsol": -0.49, "RPBE": -0.6}, {"member": "O as an interstitial", "note": "The clean TiSi2 parts more easily within itself, so this isn't where the joint would break, and its own atoms may also gain by staying on the other face.", "r²SCAN": -1.36, "PBEsol": -1.21, "RPBE": -1.46}], "agreement": {"margin": 0.05, "all methods": {"on_each_member's_sign": {"agree": 4, "disagree": 1}, "on_each_pair's_order": {"agree": 9, "disagree": 0, "too_close_to_tell": 1}}, "PBEsol against r²SCAN": {"on_each_member's_sign": {"agree": 4, "disagree": 1}, "on_each_pair's_order": {"agree": 10, "disagree": 0}, "mean_difference": 0.158, "mean_absolute_difference_as_percent_of_the_mean_size": 26.2, "mean_absolute_difference_in_changes_between_members_as_percent_of_their_mean_size": 17.3}, "RPBE against r²SCAN": {"on_each_member's_sign": {"agree": 4, "disagree": 0, "too_close_to_tell": 1}, "on_each_pair's_order": {"agree": 9, "disagree": 0, "too_close_to_tell": 1}, "mean_difference": 0.006, "mean_absolute_difference_as_percent_of_the_mean_size": 7.6, "mean_absolute_difference_in_changes_between_members_as_percent_of_their_mean_size": 11.9}}}]}